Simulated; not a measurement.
{"formula": "KBa2Ta3O10", "space_group": "P4/mmm", "property": "band gap", "method": {"name": "HSE06, without phonons or spin–orbit coupling, but for the values that name the coupling", "program": "dft", "known_error": "In our tests on 25 oxides of early transition metals to which it gave 2 to 4 eV, HSE06 missed the measured gap, mostly an edge of absorption, by 0.4 eV on average, and was usually too wide."}, "notes": ["The change that spin–orbit coupling makes to the gap is from HSE06 made self-consistent with it."], "values": {"band_gap_eV": 3.48, "gap_type": "indirect", "valence_top_at": "A", "conduction_bottom_at": "Γ", "least_direct_gap_eV": 3.86, "least_direct_gap_at": "Z", "band_gap_with_spin_orbit_eV": 3.47, "least_direct_gap_with_spin_orbit_eV": 3.77}, "measured": ["Measured on KBa2Ta3O10 (phase not stated): band gap 3.5 eV (powder)."], "structure": {"cell": {"a": 3.945, "c": 15.696}, "sites": [["K", "1a", 0, 0, 0], ["Ba", "2g", 0, 0, 0.3539], ["Ta", "1d", 0.5, 0.5, 0.5], ["Ta", "2h", 0.5, 0.5, 0.2043], ["O", "2e", 0, 0.5, 0.5], ["O", "2h", 0.5, 0.5, 0.092], ["O", "2h", 0.5, 0.5, 0.3742], ["O", "4i", 0, 0.5, 0.2303]], "relaxed_in": "r²SCAN", "starting_structure": "a calculated one, made by putting other elements into a structure from the Materials Project or the Crystallography Open Database and relaxing it with the learned potential PET-OMat"}, "ground_state": {"method": "r²SCAN", "program": "dft", "energy_above_hull_meV_per_atom": 37, "band_gap_eV": 2.54, "band_gap_with_spin_orbit_eV": 2.53, "magnetic_order": "none"}, "run_times": {"this_property": ["HSE06 single point with band energies, 2 runs (16 atoms): 16 s (36 k-points, bands at 4 k-points) and 19 s (18 k-points, bands at 1 k-point) on 16 vCPUs (Intel Xeon).", "HSE06+SOC single point with band energies (16 atoms, 18 k-points, bands at 1 k-point): 36 s on 16 vCPUs (AMD EPYC).", "Together these used 19 vCPU-minutes."]}}